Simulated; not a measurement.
{"formula": "SiB3", "space_group": "Imma", "property": "band gap", "method": {"name": "HSE06, without phonons or spin–orbit coupling, but for the values that name the coupling", "program": "dft", "known_error": "In our tests on 150 semiconductors to which it gave 1 to 4 eV, HSE06 missed the measured gap by 0.3 eV on average, and was up to about 1 eV too narrow in ionic ones."}, "notes": ["HSE06's band edges were sought on its k-mesh, at points where the ground state's bands lie at or near their edges, and where its own levels pointed to a narrower gap. So a place that symmetry doesn't fix is usually taken from those bands, and is only rough.", "Coordinates of k are in the reciprocal axes of the conventional cell."], "structure": {"cell": {"a": 8.364, "b": 12.555, "c": 6.205}, "sites": [["Si", "8h", 0, 0.1546, 0.0025], ["Si", "8i", 0.2315, 0.25, 0.5637], ["B", "8h", 0, 0.0691, 0.7287], ["B", "8h", 0, 0.0744, 0.2764], ["B", "16j", 0.1107, 0.1126, 0.5027], ["B", "16j", 0.1749, 0.0016, 0.3447]], "relaxed_in": "r²SCAN", "starting_structure": "a calculated one from the Materials Project"}, "values": {"band_gap_eV": 2.18, "gap_type": "indirect", "valence_top_at": "Γ", "conduction_bottom_at": "near k = (0, 0.44, 0)", "least_direct_gap_eV": 2.22, "least_direct_gap_at": "near k = (0, 0.44, 0)", "band_gap_with_spin_orbit_eV": 2.18}, "measured": ["Measured: band gap 2.0 eV (diffuse reflectance)."], "ground_state": {"method": "r²SCAN", "program": "dft", "energy_above_hull_meV_per_atom": 0, "band_gap_eV": 1.54, "magnetic_order": "none"}, "notes_on_the_results": {"notes": ["At their nearest, the two edges' k-points lie 0.22 Å⁻¹ apart.", "Spin–orbit coupling doesn't change the gap in r²SCAN on this structure, and so is taken not to change HSE06's."]}, "run_times": {"this_property": ["HSE06 single point with band energies (32 atoms, 36 k-points, bands at 2 k-points): 52 s on 16 vCPUs (AMD EPYC).", "r²SCAN+SOC single point with band energies (32 atoms, 32 k-points, with a search for the band edges): 3.5 min on 16 vCPUs (AMD EPYC).", "Together these used 70 vCPU-minutes.", "Of these, the runs added for a study of the band edges with spin–orbit coupling used 56 vCPU-minutes."]}}